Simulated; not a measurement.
{"formula": "Ba3OTe2", "space_group": "Pnma", "property": "phonon spectrum", "method": {"name": "harmonic phonons by finite displacements in r²SCAN+rVV10", "program": "The DFT code for the forces and phonopy 4.13 for the interpolation, with our own scripts for the force constants and sums", "known_error": "In our tests of r²SCAN on insulators without moments, the highest optical frequency at Γ, without any longitudinal shift, was typically 1.3% from the measured one (91 crystals) and the entropy at 298 K 1.2% (62), with nine in ten within about 6 and 4%, but one soft polar mode was 30% too low."}, "notes": ["The force constants are from frozen waves at 8 distinct wavevectors, on a superlattice that is at least 9 Å across.", "The LO–TO splitting is from Born charges and ε∞ found by perturbation theory with r²SCAN.", "The optical frequencies at Γ are without the shift of the longitudinal modes.", "On a superlattice under 10 Å across the displacements may be off by 5% or more, since it has few of the long waves on which they rest.", "The sums over the modes are given whether or not the crystal survives to each temperature, and leave out anharmonicity and thermal expansion.", "An instability between the calculated wavevectors could be missed, as could a weak one to a uniform strain.", "The Debye temperature is that of a Debye spectrum with the same mean frequency, and can lie far from the usual one, which rests on the sound waves.", "The dispersion's lines are in the reciprocal axes of the conventional cell, and run from Γ up to the wave that doubles the primitive cell. A point with * is interpolated, which is least sure for the lowest branches, and can make a real mode imaginary. At ζ = 0 the longitudinal modes have their shift for that direction. On a superlattice under 10 Å across, a low mode with * can be off by half or more, as one was in our test of HfVGe.", "Wavevectors q are in the reciprocal axes of the conventional cell.", "The values leave out spin–orbit coupling.", "The remaining notes are on the crystal's structure and ground state.", "The gap in r²SCAN+rVV10 is typically 20 to 30% too narrow, by our tests.", "With spin–orbit coupling a gap in r²SCAN+rVV10 is usually too narrow, so it needn't be nearer the real one than the gap without."], "caution": "The crystal's structure or ground state is in some doubt; see the notes after the results.", "values": {"has_imaginary_modes": false, "highest_frequency_cm-1": 359, "optical_frequencies_at_gamma_cm-1": [27, 30, 33, 33, 43, 45, 48, 50, 53, 54, 54, 55, 56, 61, 62, 63, 67, 67, 68, 70, 71, 73, 74, 77, 78, 81, 81, 81, 86, 86, 88, 89, 90, 92, 93, 93, 94, 96, 100, 100, 100, 101, 104, 108, 109, 110, 112, 112, 112, 113, 115, 121, 123, 132, 132, 134, 141, 188, 188, 190, 190, 300, 311, 312, 322, 322, 330, 332, 351], "highest_longitudinal_frequency_at_gamma_cm-1": 359, "frequencies_at_zone_boundary_cm-1": {"q = (0, 0, 1/2)": [16, 16, 16, 16, 28, 28, 39, 39, 43, 43, 53, 53, 53, 53, 56, 56, 59, 59, 65, 65, 69, 69, 71, 71, 75, 75, 79, 79, 81, 81, 85, 85, 87, 87, 90, 90, 92, 92, 96, 96, 98, 98, 100, 100, 102, 102, 110, 110, 112, 112, 112, 112, 113, 113, 128, 128, 133, 133, 138, 138, 188, 188, 190, 190, 312, 312, 322, 322, 329, 329, 353, 353], "q = (1/2, 0, 1/2)": [30, 30, 31, 31, 31, 31, 41, 41, 49, 49, 50, 50, 54, 54, 56, 56, 60, 60, 63, 63, 67, 67, 72, 72, 73, 73, 73, 73, 82, 82, 82, 82, 85, 85, 92, 92, 93, 93, 94, 94, 96, 96, 98, 98, 108, 108, 108, 108, 111, 111, 113, 113, 116, 116, 120, 120, 137, 137, 141, 141, 189, 189, 189, 189, 304, 304, 313, 313, 333, 333, 358, 358], "q = (1/2, 0, 0)": [30, 30, 31, 31, 33, 33, 41, 41, 46, 46, 47, 47, 56, 56, 58, 58, 61, 61, 65, 65, 68, 68, 71, 71, 74, 74, 75, 75, 79, 79, 81, 81, 84, 84, 92, 92, 93, 93, 93, 93, 96, 96, 99, 99, 108, 108, 108, 108, 111, 111, 115, 115, 116, 116, 120, 120, 136, 136, 141, 141, 189, 189, 189, 189, 304, 304, 314, 314, 332, 332, 358, 358], "q = (0, 1/2, 0)": [42, 42, 50, 50, 54, 54, 54, 54, 58, 58, 60, 60, 63, 63, 67, 67, 67, 67, 75, 75, 75, 75, 76, 76, 78, 78, 79, 79, 83, 83, 84, 84, 86, 86, 89, 89, 91, 91, 91, 91, 100, 100, 100, 100, 110, 110, 114, 114, 116, 116, 116, 116, 116, 116, 122, 122, 126, 126, 128, 128, 262, 262, 276, 276, 278, 278, 279, 279, 312, 312, 313, 313], "q = (0, 1/2, 1/2)": [42, 42, 50, 50, 52, 52, 56, 56, 60, 60, 60, 60, 62, 62, 66, 66, 67, 67, 72, 72, 74, 74, 75, 75, 80, 80, 82, 82, 82, 82, 85, 85, 85, 85, 88, 88, 90, 90, 93, 93, 100, 100, 100, 100, 111, 111, 114, 114, 115, 115, 116, 116, 117, 117, 122, 122, 126, 126, 128, 128, 263, 263, 275, 275, 276, 276, 281, 281, 312, 312, 313, 313], "q = (1/2, 1/2, 1/2)": [48, 48, 48, 48, 57, 57, 57, 57, 60, 60, 60, 60, 62, 62, 62, 62, 67, 67, 67, 67, 75, 75, 75, 75, 81, 81, 81, 81, 84, 84, 84, 84, 86, 86, 86, 86, 91, 91, 91, 91, 101, 101, 101, 101, 112, 112, 112, 112, 116, 116, 116, 116, 117, 117, 117, 117, 128, 128, 128, 128, 268, 268, 268, 268, 281, 281, 281, 281, 313, 313, 313, 313], "q = (1/2, 1/2, 0)": [49, 49, 49, 49, 55, 55, 55, 55, 59, 59, 59, 59, 63, 63, 63, 63, 68, 68, 68, 68, 75, 75, 75, 75, 80, 80, 80, 80, 84, 84, 84, 84, 87, 87, 87, 87, 91, 91, 91, 91, 101, 101, 101, 101, 111, 111, 111, 111, 116, 116, 116, 116, 117, 117, 117, 117, 128, 128, 128, 128, 268, 268, 268, 268, 281, 281, 281, 281, 313, 313, 313, 313]}, "dispersion_cm-1": {"(ζ, 0, 0)": {"ζ = 0": [0, 0, 0, 26, 30, 33, 33, 43, 45, 48, 49, 53, 54, 54, 55, 56, 61, 62, 63, 67, 68, 68, 70, 71, 73, 77, 77, 78, 81, 81, 86, 86, 86, 88, 89, 90, 92, 93, 93, 96, 97, 100, 100, 100, 101, 104, 108, 109, 110, 112, 113, 113, 115, 121, 123, 128, 132, 132, 134, 144, 188, 188, 190, 190, 300, 311, 322, 322, 326, 330, 351, 359], "ζ = 1/4*": [16, 18, 25, 30, 33, 34, 34, 40, 44, 46, 49, 52, 53, 55, 55, 60, 61, 61, 66, 66, 66, 70, 70, 71, 72, 75, 77, 78, 78, 79, 82, 84, 86, 89, 90, 90, 92, 92, 93, 95, 97, 97, 100, 100, 103, 103, 110, 110, 111, 111, 112, 113, 116, 119, 120, 125, 134, 135, 136, 143, 189, 189, 190, 190, 301, 307, 318, 322, 326, 331, 355, 359], "ζ = 1/2": [30, 30, 31, 31, 33, 33, 41, 41, 46, 46, 47, 47, 56, 56, 58, 58, 61, 61, 65, 65, 68, 68, 71, 71, 74, 74, 75, 75, 79, 79, 81, 81, 84, 84, 92, 92, 93, 93, 93, 93, 96, 96, 99, 99, 108, 108, 108, 108, 111, 111, 115, 115, 116, 116, 120, 120, 136, 136, 141, 141, 189, 189, 189, 189, 304, 304, 314, 314, 332, 332, 358, 358]}, "(0, ζ, 0)": {"ζ = 0": [0, 0, 0, 26, 30, 33, 33, 43, 45, 48, 49, 53, 54, 54, 55, 56, 61, 62, 63, 67, 67, 68, 70, 73, 74, 77, 77, 78, 81, 81, 81, 86, 86, 88, 89, 90, 93, 93, 94, 96, 96, 100, 100, 100, 101, 104, 108, 109, 110, 113, 113, 113, 115, 121, 123, 124, 132, 132, 134, 141, 188, 190, 190, 254, 300, 311, 312, 322, 322, 330, 332, 351], "ζ = 1/4*": [33, 37, 37, 39, 45, 48, 50, 51, 52, 55, 55, 59, 60, 60, 62, 63, 66, 66, 67, 68, 69, 70, 71, 73, 74, 75, 76, 77, 79, 81, 81, 85, 87, 87, 89, 91, 91, 95, 98, 99, 100, 103, 103, 104, 106, 107, 107, 108, 110, 110, 112, 114, 117, 117, 119, 124, 127, 129, 129, 131, 230, 237, 243, 267, 294, 294, 294, 301, 316, 316, 318, 327], "ζ = 1/2": [42, 42, 50, 50, 54, 54, 54, 54, 58, 58, 60, 60, 63, 63, 67, 67, 67, 67, 75, 75, 75, 75, 76, 76, 78, 78, 79, 79, 83, 83, 84, 84, 86, 86, 89, 89, 91, 91, 91, 91, 100, 100, 100, 100, 110, 110, 114, 114, 116, 116, 116, 116, 116, 116, 122, 122, 126, 126, 128, 128, 262, 262, 276, 276, 278, 278, 279, 279, 312, 312, 313, 313]}, "(0, 0, ζ)": {"ζ = 0": [0, 0, 0, 26, 30, 33, 33, 43, 45, 48, 49, 53, 54, 54, 55, 56, 61, 62, 63, 67, 67, 68, 70, 71, 73, 74, 78, 80, 81, 81, 81, 86, 87, 88, 89, 90, 92, 93, 94, 96, 96, 100, 100, 101, 104, 106, 109, 110, 112, 112, 113, 113, 113, 115, 123, 131, 132, 134, 135, 141, 188, 188, 190, 190, 311, 312, 322, 322, 326, 332, 351, 354], "ζ = 1/4*": [8, 8, 14, 23, 24, 36, 38, 40, 42, 47, 50, 53, 54, 55, 55, 56, 60, 61, 64, 67, 68, 69, 70, 71, 74, 76, 77, 80, 81, 81, 82, 86, 87, 87, 89, 90, 92, 93, 94, 97, 97, 99, 100, 101, 103, 104, 110, 110, 111, 112, 112, 113, 113, 114, 125, 130, 132, 133, 136, 140, 188, 188, 190, 190, 311, 312, 322, 322, 327, 331, 351, 354], "ζ = 1/2": [16, 16, 16, 16, 28, 28, 39, 39, 43, 43, 53, 53, 53, 53, 56, 56, 59, 59, 65, 65, 69, 69, 71, 71, 75, 75, 79, 79, 81, 81, 85, 85, 87, 87, 90, 90, 92, 92, 96, 96, 98, 98, 100, 100, 102, 102, 110, 110, 112, 112, 112, 112, 113, 113, 128, 128, 133, 133, 138, 138, 188, 188, 190, 190, 312, 312, 322, 322, 329, 329, 353, 353]}}, "density_of_states": {"bin_width_cm-1": 20, "percent_of_modes": [0, 4, 14, 21, 19, 18, 8, 0, 0, 1, 1, 1, 1, 2, 3, 5, 2, 1]}, "mean_frequency_cm-1": 117, "mean_frequency_by_element_cm-1": {"Ba": 88, "O": 275, "Te": 82}, "debye_temperature_of_the_mean_frequency_K": 224, "widest_gap_cm-1": 44, "branch_groups": [{"branches": 60, "range_cm-1": [0, 144], "kinetic_energy_percent": {"Ba": 59, "Te": 40}}, {"branches": 12, "range_cm-1": [188, 359], "kinetic_energy_percent": {"O": 95}}], "zero_point_energy_meV_per_atom": 21.7, "vibrational_free_energy_meV_per_atom": {"50 K": 20, "100 K": 13, "200 K": -17, "298 K": -57, "600 K": -226, "1000 K": -510}, "vibrational_entropy_J_per_K_mol_atoms": {"50 K": 8.6, "100 K": 20.1, "200 K": 35.0, "298 K": 44.4, "600 K": 61.5, "1000 K": 74.2}, "isochoric_heat_capacity_J_per_K_mol_atoms": {"50 K": 13.3, "100 K": 19.5, "200 K": 23.1, "298 K": 24.0, "600 K": 24.7, "1000 K": 24.9}, "isochoric_specific_heat_at_298_K_J_per_g_K": 0.211, "mean_on_site_force_constant_N_per_m": {"Ba": 74, "O": 75, "Te": 56}, "rms_displacement_along_one_axis_at_298_K_Å": {"Ba": 0.112, "O": 0.117, "Te": 0.116}, "rms_displacement_along_one_axis_at_0_K_Å": {"Ba": 0.041, "O": 0.066, "Te": 0.043}, "rms_displacement_by_axis_at_298_K_Å": {"Ba": {"a": 0.114, "b": 0.111, "c": 0.111}, "O": {"a": 0.116, "b": 0.121, "c": 0.115}, "Te": {"a": 0.122, "b": 0.111, "c": 0.116}}}, "structure": {"cell": {"a": 9.733, "b": 4.755, "c": 18.842}, "sites": [["Ba", "4c", 0.0188, 0.25, 0.1045], ["Ba", "4c", 0.1441, 0.25, 0.573], ["Ba", "4c", 0.3225, 0.25, 0.7631], ["O", "4c", 0.3669, 0.25, 0.6333], ["Te", "4c", 0.249, 0.25, 0.9523], ["Te", "4c", 0.4201, 0.25, 0.2118]], "relaxed_in": "r²SCAN+rVV10", "starting_structure": "a calculated one from the Alexandria database"}, "ground_state": {"method": "r²SCAN+rVV10", "program": "dft", "energy_above_hull_meV_per_atom": 47, "magnetic_order": "none"}, "notes_on_the_results": {"notes": ["The zone's boundary is listed only where a wave doubles the cell. The softest mode there has 60% of its kinetic energy on Ba and 38% on Te, and moves the atoms mostly along a.", "The remaining notes are on the crystal's structure and ground state.", "The ground state's band edges weren't searched for again with spin–orbit coupling, so its gap with that may be too wide."]}, "run_times": {"this_property": ["r²SCAN+rVV10 single point, 99 runs: from 22 s (24 atoms, 48 k-points) to 98 s (48 atoms, 24 k-points) on 16 vCPUs, summing to 1.7 h.", "r²SCAN DFPT permittivity and Born charges with their ground state (24 atoms, 16 k-points, 64-point k-mesh for the density and further k-points of its own for the field's response): 2.5 min on 16 vCPUs (AMD EPYC).", "phonopy, phonon spectrum and thermal properties from given force constants (24 atoms): 3 s on 4 vCPUs (Intel Xeon).", "phonopy, phonon density of states from given force constants (24 atoms): 1 s on 4 vCPUs (Intel Xeon).", "phonopy, phonon dispersion from given force constants (24 atoms): 1 s on 4 vCPUs (Intel Xeon).", "Together these used 28 vCPU-hours."]}}